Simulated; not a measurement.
{"formula": "C10H11N3O5", "space_group": "P-1", "property": "relaxed structure and formation energy", "method": {"name": "r²SCAN+rVV10", "program": "dft", "known_error": "On molecular and organic crystals with hydrogen in our tests, none with a Hubbard U, it put 14 formation energies 0.1 eV per atom below their measured enthalpies, and made volumes 5% too small, on average. Its competing phases and elements may have used any of our builds. Put on one zero, their energies agreed within 0.13 meV per atom in nine of ten, but about one magnetic run in fifty ended in another state."}, "notes": ["The hull is built from a list of measured and predicted phases of these elements, in the same method. Most of those were relaxed by a learned potential and then loosely by DFT, which in a few left the potential's cell as it was.", "The formation energy leaves out zero-point energy, which matters with so much hydrogen, and in our tests those of compounds rich in N–H bonds lay 0.06 to 0.19 eV per atom below their measured enthalpies.", "The cohesive energy is relative to free atoms, and not to free molecules.", "An organic compound can lie far above the hull and still keep, since its bonds change only over high barriers.", "The groups are judged by their atoms' distances, and leave out bonds to metals.", "A label such as C1 counts that element's sites, in the structure's order.", "The formation energy is relative to graphite, H₂ molecules, O₂ molecules and N₂ molecules.", "Our list of phases has no other structure of this formula, so none was compared.", "In a crystal of molecules, the gap in r²SCAN+rVV10 was typically 35 to 45% narrower than by G₀W₀ in our tests."], "values": {"formation_energy_eV_per_atom": -0.337, "energy_above_hull_meV_per_atom": 273, "cohesive_energy_eV_per_atom": 4.87, "band_gap_eV": 2.37, "gap_is_direct": false, "least_direct_gap_eV": 2.39, "density_g_per_cm3": 1.61, "volume_Å3_per_atom": 9.01, "magnetic_order": "none", "covalent_groups_of_non_metals_per_formula_unit": {"C10H9N3O4": 1, "H2O": 1}, "dimensions_of_bonding": 0, "is_polar": false, "nearest_neighbours_Å": {"H–O": 0.96, "H–N": 1.03, "C–H": 1.08, "C–O": 1.21, "O–N": 1.23, "C–N": 1.35, "C–C": 1.38}, "neighbours": {"C1": "1 N at 1.45 Å and 3 C (1 at 1.52, 1 at 1.53 and 1 at 1.55 Å)", "C2": "3 C (1 at 1.39, 1 at 1.40 and 1 at 1.52 Å)", "C3, C5, C9 and C10": "1 H at 1.08 Å and 2 C at 1.38 to 1.40 Å (C–C–C 118 to 121°)", "C4": "3 H at 1.09 Å and 1 C at 1.53 Å", "C6": "1 O at 1.21 Å, 1 N at 1.36 Å (O–C–N 127°) and 1 C at 1.55 Å", "C7": "1 O at 1.23 Å and 2 N at 1.35 and 1.39 Å", "C8": "2 C at 1.39 Å and 1 N at 1.45 Å", "H1, H3, H4, H5, H6, H7 and H9": "1 C at 1.08 to 1.09 Å", "H2": "1 N at 1.03 Å, facing 1 O at 1.76 Å (N–H···O 172°)", "H8": "1 O at 0.97 Å, facing 1 O at 1.86 Å (O–H···O 163°)", "H10": "1 N at 1.04 Å, facing 1 O at 1.75 Å (N–H···O 171°)", "H11": "1 O at 0.96 Å, facing 1 O at 2.12 Å (O–H···O 132°)", "O1 and O4": "1 N at 1.23 Å", "O2 and O3": "1 C at 1.21 to 1.23 Å", "O5": "2 H at 0.96 and 0.97 Å (109° apart)", "N1 and N3": "1 H at 1.03 to 1.04 Å and 2 C at 1.35 to 1.45 Å (C–N–C 112°)", "N2": "2 O at 1.23 Å (123° apart) and 1 C at 1.45 Å"}, "lowest_mixture_of_other_formulas": [{"formula": "NH4CH2O2N", "space_group": "Ibam", "share_of_atoms": 0.379, "formation_energy_eV_per_atom": -0.731, "structure_is_from": "the Materials Project"}, {"formula": "NH4HCO3", "space_group": "Pccn", "share_of_atoms": 0.345, "formation_energy_eV_per_atom": -0.965, "structure_is_from": "the Materials Project"}, {"formula": "C", "share_of_atoms": 0.276}], "energy_above_that_mixture_meV_per_atom": 273}, "structure": {"cell": {"a": 6.657, "b": 8.106, "c": 10.554, "alpha": 83.36, "beta": 77.17, "gamma": 70.43}, "sites": [["C", "2i", 0.0379, 0.3115, 0.2433], ["C", "2i", 0.1336, 0.1506, 0.1622], ["C", "2i", 0.1685, 0.1702, 0.0271], ["C", "2i", 0.1702, 0.4386, 0.2047], ["C", "2i", 0.1912, 0.9819, 0.2204], ["C", "2i", 0.1993, 0.5879, 0.7701], ["C", "2i", 0.1922, 0.6485, 0.5545], ["C", "2i", 0.2553, 0.0205, 0.9551], ["C", "2i", 0.2828, 0.8346, 0.1458], ["C", "2i", 0.3138, 0.8517, 0.0114], ["H", "2i", 0.0939, 0.5536, 0.2635], ["H", "2i", 0.1396, 0.2383, 0.429], ["H", "2i", 0.1314, 0.298, 0.9775], ["H", "2i", 0.1651, 0.9641, 0.3255], ["H", "2i", 0.181, 0.4792, 0.102], ["H", "2i", 0.3339, 0.374, 0.2238], ["H", "2i", 0.3319, 0.706, 0.1931], ["H", "2i", 0.3643, 0.188, 0.5856], ["H", "2i", 0.3809, 0.7386, 0.952], ["H", "2i", 0.4811, 0.4947, 0.6212], ["H", "2i", 0.5122, 0.1354, 0.4486], ["O", "2i", 0.2611, 0.1908, 0.7644], ["O", "2i", 0.2639, 0.5345, 0.8709], ["O", "2i", 0.2579, 0.6455, 0.4361], ["O", "2i", 0.3515, 0.9102, 0.7503], ["O", "2i", 0.3729, 0.2086, 0.4923], ["N", "2i", 0.0109, 0.2686, 0.3822], ["N", "2i", 0.2909, 0.0417, 0.8145], ["N", "2i", 0.3186, 0.5675, 0.6469]], "relaxed_in": "r²SCAN+rVV10", "before_relaxation": {"source": "a measured one from the Crystallography Open Database", "space_group": "P-1", "cell": {"a": 6.882, "b": 8.327, "c": 10.789, "alpha": 83.96, "beta": 76.71, "gamma": 70.02}, "sites": [["C", "2i", 0.0365, 0.3184, 0.2432], ["C", "2i", 0.1316, 0.1559, 0.167], ["C", "2i", 0.1658, 0.168, 0.0353], ["C", "2i", 0.1668, 0.4391, 0.2029], ["C", "2i", 0.1871, 0.9941, 0.2252], ["C", "2i", 0.1926, 0.5865, 0.7708], ["C", "2i", 0.1942, 0.6421, 0.5588], ["C", "2i", 0.2514, 0.0198, 0.9669], ["C", "2i", 0.2752, 0.8483, 0.1541], ["C", "2i", 0.3067, 0.8592, 0.0235], ["H", "2i", 0.104, 0.5388, 0.254], ["H", "2i", 0.1048, 0.2235, 0.4184], ["H", "2i", 0.1316, 0.2743, 0.9935], ["H", "2i", 0.1644, 0.984, 0.3136], ["H", "2i", 0.1695, 0.4725, 0.1148], ["H", "2i", 0.3085, 0.3816, 0.2147], ["H", "2i", 0.3136, 0.7416, 0.1951], ["H", "2i", 0.33, 0.173, 0.5819], ["H", "2i", 0.3633, 0.7616, 0.9751], ["H", "2i", 0.4474, 0.517, 0.6337], ["H", "2i", 0.478, 0.1575, 0.464], ["O", "2i", 0.2407, 0.1786, 0.7778], ["O", "2i", 0.2525, 0.5356, 0.869], ["O", "2i", 0.264, 0.6389, 0.4438], ["O", "2i", 0.3552, 0.9047, 0.7662], ["O", "2i", 0.3557, 0.1854, 0.5033], ["N", "2i", 0.0054, 0.2843, 0.3806], ["N", "2i", 0.2845, 0.0353, 0.8278], ["N", "2i", 0.313, 0.5683, 0.6508]]}}, "measured": ["Measured at an unlisted temperature: a = 6.882 Å, b = 8.327 Å, c = 10.789 Å, α = 83.96°, β = 76.71° and γ = 70.02° (CrystEngComm, 2023; COD 7246883). The relaxed volume is 7.5% smaller. In the measured cell, the relaxed fractional coordinates put every atom but H within 0.27 Å of its measured place, and every H within 0.35 Å. A measured place of H is often rough, above all where it was found with X-rays, which hardly see H and put it too near the atom that it is bonded to."], "notes_on_the_results": {"notes": ["DFT reaches this structure both by itself and after a learned potential has taken the relaxation's first steps. No distortion of lower symmetry was looked for, except any that an order of spins or orbitals brings, so the crystal may be unstable against one.", "Its volume ends 8% smaller than in the measured structure from which it began. The calculation leaves out thermal and zero-point expansion.", "The strongest bonds, judged by their lengths, form separate C₁₀H₉O₄N₃ and H₂O groups, and the shortest contact between those is H–O at 1.75 Å. That joins two of one kind of part, and not parts of different kinds. Between atoms other than H it is O–N at 2.77 Å.", "No moments survive from a start with parallel spins.", "The band gap is indirect, from a point near k = (0.07, 0.31, −0.21) to the zone-boundary point k = (0, 0.5, 0). At their nearest, the two edges' k-points lie 0.24 Å⁻¹ apart. The least direct gap lies at the zone-boundary point k = (0, 0.5, 0.5). Here k is in the reciprocal axes of the conventional cell."]}, "run_times": {"relaxation_and_ground_state": ["The learned potential PET-MAD, first guess at the structure, which DFT may not use (58 atoms): 33 s on 4 vCPUs (Intel Xeon).", "r²SCAN+rVV10 single point, 2 runs (58 atoms, 18 k-points, spin-polarised): 11 to 34 s each on 16 vCPUs.", "r²SCAN+rVV10 relaxation, 3 runs (58 atoms): from 12 s (12 k-points, 12 steps) to 29 s (90 k-points, 2 steps) on 16 vCPUs (AMD EPYC), summing to 67 s.", "r²SCAN+rVV10 single point with band energies, 2 runs (58 atoms, 18 k-points): 16 s (bands at 54 k-points) and 62 s (bands at 88 k-points) on 16 vCPUs.", "Together these used 53 vCPU-minutes."]}}